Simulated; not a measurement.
{"series": "The hops that limit the travel of guests between the sites in hcp Ru", "what_changes": "the guest", "about": "These values are gathered from the members' own records, and the series may have further members that aren't given here. A pair of members is compared in the methods that have both. The methods disagree on it if two put it in opposite orders, each by more than any stated margin, and it's otherwise too close to tell if one is within that margin. Signs are counted likewise. A percentage is null where the mean size is within the margin. Agreement between methods doesn't show that they're right.", "quantities": [{"quantity": "the migration volume, in Å³", "methods_and_checks": ["Plane-wave PAW DFT, from supercells' stresses, with each method on its own lattice. This kind missed its check against measurements. The main methods missed five measured migration volumes, all small and four of them in metals, by 93% of their mean size on average, and one in its sign. PBEsol came within 15% on average of ten activation volumes of diffusion in Cu, Ag, Au and Al, but those are mostly the vacancy's formation. Five interstitials' anisotropies at rest in bcc metals came within 4% on average, though four were measured only as one range. No compound or saddle's anisotropy was checked. The k-mesh suits the barrier and the migration volume, in which its error mostly cancels, but is coarse for each state's own relaxation volume and dipole. "], "members": [{"member": "an interstitial B", "PBEsol": 1.9, "r²SCAN": 2.0, "RPBE": 2.2}, {"member": "an interstitial C", "PBEsol": 2.1, "r²SCAN": 2.1, "RPBE": 2.3}, {"member": "an interstitial F", "PBEsol": -0.1, "r²SCAN": -0.1, "RPBE": 0.0}, {"member": "an interstitial H", "PBEsol": 1.0, "r²SCAN": 1.1, "RPBE": 1.1}, {"member": "an interstitial N", "PBEsol": 2.2, "r²SCAN": 2.1, "RPBE": 2.4}, {"member": "an interstitial O", "PBEsol": 0.2, "r²SCAN": 0.2, "RPBE": 0.3}], "agreement": {"margin": 0.7, "all methods": {"on_each_member's_sign": {"agree": 4, "disagree": 0, "too_close_to_tell": 2}, "on_each_pair's_order": {"agree": 11, "disagree": 0, "too_close_to_tell": 4}}, "r²SCAN against PBEsol": {"on_each_member's_sign": {"agree": 4, "disagree": 0, "too_close_to_tell": 2}, "on_each_pair's_order": {"agree": 11, "disagree": 0, "too_close_to_tell": 4}, "mean_difference": 0.0167, "mean_absolute_difference_as_percent_of_the_mean_size": 4.0, "mean_absolute_difference_in_changes_between_members_as_percent_of_their_mean_size": 7.2}, "RPBE against PBEsol": {"on_each_member's_sign": {"agree": 4, "disagree": 0, "too_close_to_tell": 2}, "on_each_pair's_order": {"agree": 11, "disagree": 0, "too_close_to_tell": 4}, "mean_difference": 0.167, "mean_absolute_difference_as_percent_of_the_mean_size": 13.3, "mean_absolute_difference_in_changes_between_members_as_percent_of_their_mean_size": 7.7}}}]}